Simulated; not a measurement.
{"formula": "KPbAcCl6", "space_group": "P4_2nm", "property": "electric field gradients and quadrupole couplings", "method": {"name": "r²SCAN+rVV10", "program": "dft", "known_error": "In our tests on 74 crystals, 83 quadrupole couplings of various elements lay typically 10% from the measured ones, and within 25% four times in five, though small ones can be far off."}, "notes": ["The gradients are for atoms at rest. Vzz is the tensor's principal value of largest size. A coupling is the size of eQVzz/h, for the isotope's tabulated quadrupole moment Q (Stone, IAEA, INDC(NDS)-0833, 2021). A site's number counts its element's sites in the structure's order.", "Spin–orbit coupling is left out, which can move the gradients at and beside Pb. In our tests it moved some heavy elements' by next to nothing, and Bi's in Bi₂Se₃ by over half.", "We haven't compared a gradient at Pb and Ac with measurement, so the known error doesn't cover it.", "The remaining notes are on the crystal's structure and ground state.", "Without spin–orbit coupling, the gap in r²SCAN+rVV10 of a halide of Tl or Pb is typically about 10% too narrow.", "With spin–orbit coupling a gap in r²SCAN+rVV10 is usually too narrow, so it needn't be nearer the real one than the gap without."], "caution": "Some of these results are doubtful; see the notes after them.", "values": {"sites": {"K": {"Vzz_1e21_V_per_m2": 0.77, "asymmetry": 0.28, "isotope": "39K", "quadrupole_coupling_size_MHz": 1.13, "highest_NQR_line_MHz": 0.572}, "Pb": {"Vzz_1e21_V_per_m2": 4.68, "asymmetry": 0.78}, "Ac": {"Vzz_1e21_V_per_m2": 13.0, "asymmetry": 0.91}, "Cl1": {"Vzz_1e21_V_per_m2": 4.31, "asymmetry": 0.76, "Vzz_axis": "at 62° to its shortest bond (to Ac)", "isotope": "35Cl", "quadrupole_coupling_size_MHz": 8.52, "highest_NQR_line_MHz": 4.65}, "Cl2": {"Vzz_1e21_V_per_m2": 5.6, "asymmetry": 0.54, "Vzz_axis": "towards a neighbouring Pb", "isotope": "35Cl", "quadrupole_coupling_size_MHz": 11.1, "highest_NQR_line_MHz": 5.8}, "Cl3": {"Vzz_1e21_V_per_m2": 5.41, "asymmetry": 0.52, "Vzz_axis": "towards a neighbouring Pb", "isotope": "35Cl", "quadrupole_coupling_size_MHz": 10.7, "highest_NQR_line_MHz": 5.59}}}, "structure": {"cell": {"a": 6.812, "c": 13.615}, "sites": [["K", "2a", 0, 0, 0], ["Pb", "2a", 0, 0, 0.3337], ["Ac", "2a", 0, 0, 0.6661], ["Cl", "4c", 0.187, 0.187, 0.5001], ["Cl", "4c", 0.2014, 0.2014, 0.8231], ["Cl", "4c", 0.2009, 0.2009, 0.1755]], "relaxed_in": "r²SCAN+rVV10", "starting_structure": "a calculated one from the Alexandria database"}, "ground_state": {"method": "r²SCAN+rVV10", "program": "dft", "energy_above_hull_meV_per_atom": 128, "magnetic_order": "none"}, "notes_on_the_results": {"notes": ["By Löwdin's projections, Cl1's p orbital along the axis of Vzz holds 1.77 electrons, and the two across it 1.86 each on average; Cl2's p orbital along the axis of Vzz holds 1.74 electrons, and the two across it 1.88 each on average; Cl3's p orbital along the axis of Vzz holds 1.75 electrons, and the two across it 1.88 each on average. These counts move charge from anions to cations, so they compare only between sites with like neighbours, and to about 0.03 electron. In our tests an imbalance of under 0.2 electron followed the gradient poorly.", "Where the asymmetry is near 1, Vzz's sign and axis say little."]}, "run_times": {"this_property": ["r²SCAN+rVV10 single point with electric field gradients (18 atoms, 64 k-points): 84 s on 4 vCPUs (Intel Xeon).", "r²SCAN+rVV10 single point (18 atoms, 64 k-points): 1.7 min on 4 vCPUs (Intel Xeon).", "Together these used 12 vCPU-minutes."]}}